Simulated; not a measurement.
{"formula": "Cs2TeBr4Cl2", "space_group": "I4/mmm", "property": "band gap", "method": {"name": "HSE06, without phonons or spin–orbit coupling, but for the values that name the coupling", "program": "dft", "known_error": "In our tests on 150 semiconductors to which it gave 1 to 4 eV, HSE06 missed the measured gap by 0.3 eV on average, and was up to about 1 eV too narrow in ionic ones."}, "notes": ["The change that spin–orbit coupling makes to the gap is from HSE06 made self-consistent with it.", "In our tests on 16 gaps under 4 eV, HSE06 with the coupling was 0.2 eV narrower than measured on average, and it can be 1 eV narrower in an ionic crystal.", "Coordinates of k are in the reciprocal axes of the conventional cell."], "structure": {"cell": {"a": 7.583, "c": 10.707}, "sites": [["Cs", "4d", 0, 0.5, 0.25], ["Te", "2a", 0, 0, 0], ["Br", "8h", 0.2531, 0.2531, 0], ["Cl", "4e", 0, 0, 0.2387]], "relaxed_in": "r²SCAN+rVV10", "starting_structure": "a calculated one from the Open Quantum Materials Database"}, "values": {"band_gap_eV": 2.62, "gap_type": "indirect", "valence_top_at": "zone-boundary point k = (0.5, 0.5, 0.5)", "conduction_bottom_at": "zone-boundary point k = (0.5, 0, 0.5)", "least_direct_gap_eV": 2.99, "least_direct_gap_at": "zone-boundary point k = (0.5, 0, 0.5)", "band_gap_with_spin_orbit_eV": 2.52, "least_direct_gap_with_spin_orbit_eV": 2.87}, "ground_state": {"method": "r²SCAN+rVV10", "program": "dft", "energy_above_hull_meV_per_atom": 4, "band_gap_eV": 2.18, "band_gap_with_spin_orbit_eV": 2.1, "magnetic_order": "none"}, "notes_on_the_results": {"notes": ["The remaining notes are on the crystal's structure and ground state.", "The crystal's relaxation began in space group I4/m with 9 atoms in the primitive cell, and ended within 0.03 Å of the higher symmetry of space group I4/mmm."]}, "run_times": {"this_property": ["HSE06 single point with band energies, 2 runs (9 atoms): 7 s (16 k-points, bands at 2 k-points) and 12 s (3×3×3 k-mesh, bands at 4 k-points) on 16 vCPUs (Intel Xeon).", "HSE06+SOC single point with band energies (9 atoms, 16 k-points, bands at 2 k-points): 90 s on 16 vCPUs (Intel Xeon).", "Together these used 29 vCPU-minutes."]}}